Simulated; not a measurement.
{"formula": "Na2BaSi4", "space_group": "Ima2", "property": "spin–orbit splittings at the band edges", "method": {"name": "r²SCAN with spin–orbit coupling", "program": "dft", "known_error": "In our tests on 11 semiconductors with no atom heavier than tellurium, r²SCAN's split-off energies were typically 5% under the measured ones (in Carrier and Wei, arXiv:cond-mat/0403409), while its gaps are usually too narrow, and its spin splittings have had only one test against measurement (Sakano et al., arXiv:1205.3005)."}, "notes": ["The bands, and so the gap, were made self-consistent with spin–orbit coupling, with no atom moved.", "Coordinates of k are in the reciprocal axes of the conventional cell.", "The remaining notes are on the crystal's structure and ground state.", "The gap in r²SCAN is typically 20 to 30% too narrow, by our tests."], "values": {"r²SCAN_gap_without_the_coupling_eV": 1.3, "r²SCAN_gap_with_the_coupling_eV": 1.3, "valence_top_at": "Γ", "conduction_bottom_at": "zone-boundary point k = (0, 0.5, 0.5)", "valence_spin_splitting_meV": 0, "valence_spin_splitting_coefficient_α_eV_Å": "under 0.05", "conduction_spin_splitting_meV": 0, "conduction_spin_splitting_coefficient_α_eV_Å": 0.06}, "structure": {"cell": {"a": 9.521, "b": 18.062, "c": 8.566}, "sites": [["Na", "4a", 0, 0, 0], ["Na", "4b", 0.25, 0.1243, 0.1659], ["Na", "8c", 0.0331, 0.226, 0.5021], ["Ba", "4a", 0, 0, 0.4995], ["Ba", "4b", 0.25, 0.6669, 0.3312], ["Si", "4b", 0.25, 0.0273, 0.7777], ["Si", "4b", 0.25, 0.1187, 0.5752], ["Si", "4b", 0.25, 0.5468, 0.7246], ["Si", "4b", 0.25, 0.635, 0.9376], ["Si", "8c", 0.1214, 0.6596, 0.7043], ["Si", "8c", 0.1222, 0.1405, 0.8106]], "relaxed_in": "r²SCAN", "starting_structure": "a measured one from the Crystallography Open Database"}, "ground_state": {"method": "r²SCAN", "program": "dft", "energy_above_hull_meV_per_atom": 0, "magnetic_order": "none"}, "notes_on_the_results": {"notes": ["Without the coupling, neither edge is a threefold level that lies clear of the other bands, so no split-off energy is given.", "Spins at the valence edge: the band's two branches lie within 1 meV of each other. Near Γ they have no splitting that is linear in k, or one with a coefficient under 0.05 eV Å. The fit gives about 0.023, which is too small to be resolved here.", "Spins at the conduction edge: the band's two branches lie within 1 meV of each other. Near the zone-boundary point k = (0, 0.5, 0.5) they part by 2αk, with a linear coefficient α of 0.06 eV Å along [1 0 0], under 0.05 roughly along [0 0 1], and next to nothing at right angles to both. The spins mix Rashba's pattern with Dresselhaus's. Their component along any one axis makes up at most 74% of their squared length, with each direction of k weighted by its splitting squared. The points that are equivalent to it, or nearly, have other axes, and over them all the share is 53%. Rashba's pattern makes up 29% of the spins' squared length, with the same weights."]}, "run_times": {"this_property": ["r²SCAN+SOC single point with band energies (28 atoms, 16 k-points, with a search for the band edges over many further k-points): 3.2 min on 16 vCPUs (AMD EPYC)."]}}